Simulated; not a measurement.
{"formula": "Sr3Pd4Sn2As2", "space_group": "P-3m1", "property": "plasma frequency and Fermi velocity", "method": {"name": "r²SCAN", "program": "The DFT code and BoltzTraP2 26.3.1", "known_error": "In our tests on 28 metals, its plasma frequencies missed the measured ones by 13% in the median and were mostly too high, most of all in the magnets Fe and FeSn, at 1.7 and 2.6 times the measured."}, "notes": ["BoltzTraP2 interpolated the bands from 216 irreducible k-points. The sums over the Fermi surface are at 300 K, without spin–orbit coupling. The plasma frequency is Drude's, unscreened. All electrons are taken to have one mean free path λ, which isn't calculated. Correlations that make electrons heavier are left out."], "values": {"plasma_frequency_eV": 3.87, "rms_fermi_velocity_1e5_m_per_s": 7.3, "resistivity_times_mean_free_path_1e-16_ohm_m2": 24.4, "lowest_plasma_frequency_eV": 0.39, "highest_plasma_frequency_eV": 4.73, "resistivity_times_mean_free_path_along_best_axis_1e-16_ohm_m2": 16.3, "resistivity_times_mean_free_path_along_worst_axis_1e-16_ohm_m2": null}, "structure": {"cell": {"a": 4.437, "c": 15.744}, "sites": [["Sr", "1a", 0, 0, 0], ["Sr", "2c", 0, 0, 0.2633], ["Pd", "2d", "1/3", "2/3", 0.1335], ["Pd", "2d", "1/3", "2/3", 0.6015], ["Sn", "2d", "1/3", "2/3", 0.4322], ["As", "2d", "1/3", "2/3", 0.8599]], "relaxed_in": "r²SCAN", "starting_structure": "a calculated one from the Alexandria database"}, "ground_state": {"method": "r²SCAN", "program": "dft", "energy_above_hull_meV_per_atom": 95, "magnetic_order": "none"}, "notes_on_the_results": {"notes": ["The plasma frequency is 4.73 eV in the ab plane and 0.39 along c, with a root mean square of 3.87. On their own k-mesh, these sums have 0.26 states per eV and atom at the Fermi level.", "The resistivity times λ is 16.3 × 10⁻¹⁶ Ω m² in the ab plane and 2600 along c, with a harmonic mean of 24.4. A product of over 999 isn't given as a value, since it is only rough, and the k-mesh's noise can make it far too low."]}, "run_times": {"this_property": ["r²SCAN single point with band energies (11 atoms, 225 k-points, bands at 38 k-points): 38 s on 4 vCPUs (Intel Xeon).", "r²SCAN single point with band energies, 4 runs (11 atoms, 225 k-points): from 15 s (bands at 216 k-points) to 28 s (bands at 101 k-points) on 16 vCPUs, summing to 84 s.", "BoltzTraP2, band interpolation and Boltzmann transport, 3 runs (11 atoms, 8 bands): from 4 s (38 irreducible k-points) to 6 s (216 irreducible k-points) on 4 vCPUs (AMD EPYC), summing to 14 s.", "Together these used 26 vCPU-minutes."]}}